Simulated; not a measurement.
{"formula": "NbIr", "space_group": "P4/mmm", "property": "the elastic constants, and the bulk, shear and Young's moduli", "method": {"name": "small strains, starting from the crystal as relaxed in BEEF-vdW", "program": "VASP 6.6.1", "run_in": "BEEF-vdW", "as_run": ["VASP strained the relaxed crystal, in BEEF-vdW."], "in_general": "The cell is strained slightly along each independent direction, its atoms are relaxed, and the elastic constants are read from the stresses, in the ground state's own method and magnetic order. The moduli are Hill's means for a dense polycrystal at 0 K. They say how a perfect crystal gives at first, and nothing of when it yields or breaks. Our DFT code, VASP or ABINIT gives the forces and stresses, and our own scripts fit the constants to them. Outside our DFT code they also relax the atoms, and they correct VASP's stress for its cutoff."}, "notes": ["VASP strained the relaxed crystal, in BEEF-vdW."], "values": {"bulk_modulus_in_GPa": 251, "shear_modulus_in_GPa": 105, "Young's_modulus_in_GPa": 276}, "structure": {"cell": {"a": 2.879, "c": 3.899}, "sites": [["Nb", "1a", 0, 0, 0], ["Ir", "1d", 0.5, 0.5, 0.5]], "relaxed_in": "BEEF-vdW", "starting_structure": "a measured one from the Crystallography Open Database"}, "notes_on_the_results": {"notes": ["Elastic constants in GPa (atoms relaxed under strains of about 2%, x along a and y in the plane of a and b): C₁₁ = 425, C₁₂ = 130, C₁₃ = 183, C₃₃ = 425, C₄₄ = 132, C₆₆ = 47.0.", "A polycrystal, by Hill's mean: bulk modulus 251 GPa, shear modulus 105 GPa, Young's modulus 276 GPa, Poisson's ratio 0.32."]}, "run_times": {"this_calculation": ["The learned potential PET-OMat, finite-difference Hessian to precondition DFT's relaxation, 4 runs (2 atoms): 1 s each on 4 vCPUs (Intel Xeon), summing to 4 s.", "VASP, BEEF-vdW relaxation in a fixed cell for the elastic constants, 4 runs (2 atoms, 16,464 k-points, 1 step): 5.6 to 17 min each on 16 vCPUs, summing to 41 min.", "Together these used 11 vCPU-hours."]}}